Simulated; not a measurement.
{"formula": "WRuPd", "space_group": "Cmcm", "property": "electric field gradients and quadrupole couplings", "method": {"name": "r²SCAN", "program": "our DFT code", "known_error": "In our tests on 74 crystals, 83 quadrupole couplings of various elements lay typically 10% from the measured ones, and within 25% four times in five, though small ones can be far off."}, "notes": ["The gradients are for atoms at rest. Vzz is the tensor's principal value of largest size. A coupling is the size of eQVzz/h, for the isotope's tabulated quadrupole moment Q (Stone, IAEA, INDC(NDS)-0833, 2021).", "Spin–orbit coupling is left out, which can move the gradients at and beside W. In our tests it moved some heavy elements' by next to nothing, and Bi's in Bi₂Se₃ by over half.", "The gradient at Pd is what is left of large parts that cancel. In our repeats of gradients over 0.3 × 10²¹ V/m² that passed our other checks, our DFT code's and VASP's sizes differed by over a quarter at 3 of 36 sites of Pd and 12 of 55 of Pt.", "We haven't compared a gradient at W with measurement, so the known error doesn't cover it."], "caution": "Some of these results are doubtful; see the notes after them.", "structure": {"cell": {"a": 2.832, "b": 14.143, "c": 4.389}, "sites": [["W", "4c", 0, 0.1021, 0.25], ["Ru", "4c", 0, 0.4416, 0.25], ["Pd", "4c", 0, 0.7728, 0.25]], "relaxed_in": "r²SCAN", "starting_structure": "a calculated one from the Alexandria database"}, "values": {"sites": {"W": {"Vzz_1e21_V_per_m2": -9.93, "asymmetry": 0.93}, "Ru": {"Vzz_1e21_V_per_m2": -2.75, "asymmetry": 0.89, "isotope": "101Ru", "quadrupole_coupling_size_MHz": 30.6, "highest_NQR_line_MHz": 8.24}, "Pd": {"Vzz_1e21_V_per_m2": -5.45, "asymmetry": 0.88, "Vzz_axis": "along a (towards a neighbouring Pd)", "isotope": "105Pd", "quadrupole_coupling_size_MHz": 86.9, "highest_NQR_line_MHz": 23.4}}}, "ground_state": {"method": "r²SCAN", "program": "our DFT code", "energy_above_hull_meV_per_atom": 64, "magnetic_order": "none"}, "notes_on_the_results": {"notes": ["By Löwdin's projections, Pd's d orbitals hold 9.23 electrons, and dxy + dx²−y² − (dxz + dyz)/2 − dz² is −0.10, with z along the axis of Vzz. These counts move charge from anions to cations, so they compare only between sites with like neighbours, and to about 0.03 electron. A positive imbalance makes Vzz more positive, but uneven p orbitals, which aren't counted, often outweigh it.", "At W and Ru, a coarser mesh of k-points may change the gradient by up to a quarter, or by 0.04 × 10²¹ V/m² where it is small.", "Where the asymmetry is near 1, Vzz's sign and axis say little."]}, "run_times": {"this_property": ["Our DFT code, r²SCAN single point with electric field gradients, 2 runs (6 atoms): 12 s (2,304 k-points) and 15 s (4,160 k-points) on 16 vCPUs (AMD EPYC).", "Our DFT code, r²SCAN single point (6 atoms, 1,080 k-points): 15 s on 4 vCPUs (AMD EPYC).", "Together these used 8.2 vCPU-minutes."]}}